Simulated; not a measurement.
{"formula": "MgSnN2", "space_group": "I-42d", "property": "self-trapping of a carrier as a small polaron", "of": {"carrier": "electron"}, "method": {"name": "r²SCAN supercell at one k-point, searched from several distortions in PBEsol, with the carrier's self-interaction avoided by taking its energy from an orbital of the distorted, neutral cell and its forces from a run with a twentieth of it", "program": "VASP 6.6.1, with our DFT code for the permittivities", "known_error": "In 34 cases in oxides and halides, of which only three were free holes, it agreed with measurement on whether a carrier traps itself."}, "notes": ["A starting distortion around a single atom was calculated for Sn, and for no other element.", "The values leave out spin–orbit coupling.", "The remaining notes are on the crystal's structure and ground state.", "The gap in r²SCAN is typically 20 to 30% too narrow, by our tests."], "values": {"trapping_energy_eV": 0.0}, "structure": {"cell": {"a": 4.83, "c": 9.564}, "sites": [["Mg", "4a", 0, 0, 0], ["Sn", "4b", 0, 0, 0.5], ["N", "8d", 0.254, 0.25, 0.125]], "relaxed_in": "r²SCAN", "starting_structure": "a calculated one from the Open Quantum Materials Database"}, "ground_state": {"method": "r²SCAN", "program": "our DFT code", "energy_above_hull_meV_per_atom": 21, "magnetic_order": "none"}, "notes_on_the_results": {"notes": ["The supercell has 64 atoms, and its images lie 9.7 Å apart. In that cell, at one mean-value k-point, away from Γ, VASP relaxed two starting distortions with PBEsol, in which none bound the electron, and then the likeliest of them with r²SCAN. In r²SCAN, at that k-point, the undistorted cell's lowest empty orbital is 71% on N, 23% on Sn and 6% on Mg, counting only what lies within spheres about the atoms, which would miss much of it if it is s-like.", "No self-trapped electron was found. From the likeliest starting structure it spread too far to count as localised in both functionals, even when the forces that it exerts on the atoms were artificially increased. So the trapping energy is given as 0. A large polaron, wider than the cell, isn't ruled out.", "The remaining notes are on the crystal's structure and ground state.", "The crystal lies 21 meV per atom above another structure of this formula, one from the Materials Project in space group Pna2_1."]}, "run_times": {"this_property": ["Our DFT code, r²SCAN DFPT Γ-point phonons, permittivity and Born charges with their ground state (8 atoms, 200 k-points, further k-points of its own for the field's response): 28 s on 16 vCPUs (AMD EPYC)."]}}